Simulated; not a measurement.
{"material": "amorphous La₅₀Hf₄₀Pb₁₀ oxide", "nominal_atomic_percent": {"Hf": 15.09, "La": 18.87, "O": 62.26, "Pb": 3.77}, "how_its_cells_were_made": "The learned potential PET-MAD-S 1.6 cooled 6 melts of about 99 atoms (starting temperature 4300 to 4500 K) at 94 to 99 K/ps, with its pressure corrected to DFT's, to 45% of their starting temperature, and then to 300 K in a few ps. VASP, in r²SCAN+rVV10 without spin, then relaxed each glass's atoms and volume at 0 K. Springs kept the hot anions from pairing. So fast a quench leaves more disorder than a real glass has, and the composition may really crystallise or unmix.", "cell": "Number 2 of 6. One cell's values scatter about the glass's.", "atoms_in_the_cell": {"Hf": 15, "La": 20, "O": 64, "Pb": 4}, "structure": {"method": "A learned potential's quench, last relaxed in r²SCAN+rVV10 by our DFT code.", "cubic_cell_side_angstrom": 11.65, "positions_angstrom": {"Hf": [[10.93, 6.77, 10.22], [11.6, 8.98, 8.17], [10.43, 2.85, 9.54], [9.41, 6.62, 3.6], [8.69, 7.75, 6.92], [3.28, 5.2, 3.78], [1.72, 2.39, 3.86], [5.35, 1.2, 8.19], [8.99, 11.47, 8.0], [10.53, 3.71, 3.55], [0.31, 7.18, 2.07], [5.24, 2.25, 5.03], [3.95, 0.47, 1.59], [11.45, 1.09, 6.49], [1.24, 10.78, 3.18]], "La": [[1.59, 4.1, 0.45], [7.18, 8.76, 2.01], [11.08, 1.35, 1.02], [5.41, 10.29, 10.69], [7.43, 7.39, 9.92], [8.5, 4.79, 0.76], [2.34, 0.96, 10.05], [8.25, 3.27, 6.6], [2.84, 11.12, 6.37], [10.04, 9.9, 0.34], [5.11, 4.27, 9.24], [7.76, 1.51, 10.81], [4.0, 7.66, 7.53], [2.24, 3.55, 7.1], [4.97, 3.6, 1.29], [4.33, 6.84, 0.11], [3.7, 8.48, 3.36], [6.43, 9.98, 5.61], [7.5, 1.08, 2.63], [6.27, 6.24, 4.68]], "O": [[3.35, 10.71, 2.96], [8.3, 9.8, 7.08], [0.53, 6.44, 0.16], [5.01, 8.74, 1.13], [7.2, 2.19, 4.72], [8.45, 7.82, 4.89], [9.44, 2.48, 2.64], [1.8, 0.95, 2.4], [2.93, 3.56, 2.61], [3.62, 5.35, 7.86], [7.06, 0.14, 8.73], [3.39, 11.03, 11.6], [9.2, 4.85, 4.62], [2.08, 6.49, 2.63], [4.12, 11.38, 8.77], [6.37, 5.62, 11.11], [6.57, 7.58, 7.0], [10.94, 10.87, 7.52], [3.35, 2.03, 0.4], [7.69, 6.38, 2.57], [9.23, 6.73, 11.29], [1.11, 9.02, 1.82], [1.64, 9.35, 4.56], [3.95, 6.69, 5.03], [3.59, 4.71, 11.16], [0.62, 2.55, 10.63], [4.98, 4.2, 4.53], [5.03, 1.61, 3.04], [9.31, 1.06, 6.54], [5.85, 0.09, 0.9], [5.91, 2.93, 7.06], [11.35, 8.88, 10.25], [8.97, 0.19, 0.78], [0.93, 0.28, 4.91], [0.41, 3.21, 2.34], [11.38, 7.01, 4.02], [0.46, 6.99, 8.55], [5.04, 8.04, 9.76], [7.61, 9.27, 11.26], [1.82, 4.36, 4.88], [11.16, 2.86, 7.59], [3.63, 2.47, 8.51], [9.82, 0.75, 9.6], [9.89, 8.28, 2.26], [11.5, 2.57, 4.93], [3.11, 2.03, 5.32], [0.56, 11.2, 11.42], [5.92, 8.39, 3.89], [5.72, 2.18, 9.96], [11.0, 11.03, 2.5], [4.27, 9.35, 5.96], [10.76, 4.88, 9.5], [9.68, 2.97, 11.44], [9.51, 7.86, 8.81], [10.75, 8.15, 6.5], [7.1, 2.92, 1.05], [10.45, 5.41, 2.22], [5.21, 0.44, 6.19], [1.85, 9.29, 7.73], [8.72, 5.72, 7.18], [4.69, 5.84, 2.31], [1.44, 1.06, 7.59], [8.5, 3.04, 8.9], [7.79, 10.51, 3.58]], "Pb": [[1.15, 7.46, 5.61], [1.8, 9.39, 11.3], [10.96, 5.37, 7.24], [9.89, 9.95, 4.26]]}}, "density": {"method": "The volume that VASP's r²SCAN+rVV10 gave after the learned potential's quench.", "known_error": "It was 4% from the measured density (root mean square) in 45 oxide glasses and dense films.", "g_per_cm3": 7.67}, "thermal_conductivity": {"method": "Calculated by the harmonic theory of Allen and Feldman, in r²SCAN+rVV10 without spin, by our plane-wave PAW DFT code. That relaxed the cell's atoms again at its volume, to 0.003 eV/Å, and found its force constants by perturbation theory, at 500 eV and Γ. They were interpolated to 4×4×4 wavevectors, with the long-ranged forces of the Born charges. A mode's diffusivity sums its couplings to the others by the heat flux, and we gave that sum's delta function a Gaussian's standard deviation of 0.84 meV, which is four spacings of the lower half of the modes. The modes have Bose–Einstein statistics, and the structure is frozen at every temperature. Anharmonicity, the long free paths of sound waves, any electrons' heat and a film's interfaces are left out.", "known_error": "It usually reads low, and it failed its check on films. For about 55 bulk oxide glasses at room temperature, it gave a median 0.8 of the measured value, and 0.65 to 1.1 for eight in ten. About a quarter of those were measured as diffusivities, which we multiplied by our own heat capacities. For 19 oxide and nitride films the median was 0.8 too, but that range was 0.5 to 1.6, and it predicted the changes between one laboratory's films no better than assuming none. In–Zn and In–Ga–Zn oxides read 0.45 to 0.75, and no oxide of Hf or Zr could be checked. Other temperatures are nearly unchecked, and the cold values can be much lower still, as Si₃N₄'s was at 100 K.", "at_300_k_w_per_m_k": 0.718, "along_x_y_and_z_at_300_k_w_per_m_k": [0.737, 0.751, 0.668], "by_temperature_w_per_m_k": {"100 K": 0.402, "150 K": 0.531, "200 K": 0.619, "250 K": 0.679, "300 K": 0.718, "400 K": 0.766, "500 K": 0.791, "600 K": 0.805}}, "dielectric_response": {"method": "Perturbation theory in r²SCAN+rVV10 by our DFT code, on a shifted 2×2×2 mesh, with the ions' part from the harmonic modes at Γ. One soft mode can dominate that part in a cell.", "known_error": "These weren't themselves checked against measurements. In 356 oxide cells both constants were a median 2% above those of a method in VASP, whose static constant erred by about 25% against measured oxides. That one was 1.6 to 1.8 times too high for five of nine films with much La or Zr, and only 0.4 to 0.6 of the four highest measured constants, those of Nb₂O₅, SrTa₂O₆, LaLuO₃ and a bismuth borate.", "electronic_dielectric_constant": 4.44, "static_dielectric_constant": 25.3, "mean_born_charges_e": {"Hf": 4.88, "La": 4.19, "O": -2.63, "Pb": 2.91}}, "run_times": ["r²SCAN+rVV10 relaxation, perturbation theory with a field and Allen–Feldman sums in our DFT code (103 atoms): 1,055 s on 16 vCPUs (AMD EPYC)."]}